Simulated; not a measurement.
{"formula": "BaCaN4", "space_group": "C2", "property": "a calculation that gave no result", "of": {"calculation": "the phonons' Boltzmann equation", "settings": {"functional": "r2SCAN", "temperature": 300, "grain": 100}}, "method": {"name": "the phonons' Boltzmann equation, for the crystal as relaxed in r²SCAN", "program": "dft"}, "caution": "The crystal's structure or ground state is in some doubt; see the notes after the results.", "structure": {"cell": {"a": 6.598, "b": 4.261, "c": 6.93, "beta": 105.33}, "sites": [["Ba", "2a", 0, 0, 0], ["Ca", "2b", 0, 0.5881, 0.5], ["N", "4c", 0.199, 0.1686, 0.6714], ["N", "4c", 0.2057, 0.445, 0.2321]], "relaxed_in": "r²SCAN", "starting_structure": "a calculated one from the Open Quantum Materials Database"}, "ground_state": {"method": "r²SCAN", "program": "dft", "energy_above_hull_meV_per_atom": 48, "magnetic_order": "antiferromagnetic"}, "notes_on_the_results": {"notes": ["The conductivity isn't settled, since in 2 of the first 2 pairs of displaced supercells the electrons settled with other magnetic moments than the crystal's at rest. The supercells have other k-points and another smearing than the ground state, which can change a metal's moments too.", "The remaining notes are on the crystal's structure and ground state.", "Only some starts reach its moments, and DFT often gives such a metal moments that the real one lacks, so this one's may not be real."]}, "run_times": {"this_calculation": ["Drawing of randomly displaced supercells: 2 s on 4 vCPUs (AMD EPYC).", "r²SCAN single point, 4 runs (spin-polarised): from 79 s (36 atoms, 36 k-points) to 2.8 min (60 atoms, 3×3×3 k-mesh) on 16 vCPUs (AMD EPYC), summing to 8.3 min.", "Together these used 2.2 vCPU-hours."]}}